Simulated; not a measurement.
{"formula": "MgMnBr6", "space_group": "P-31m", "property": "magnetic ordering temperature, exchange couplings and magnons", "method": {"name": "r²SCAN+U+rVV10 (U = 1.7 eV on Mn) fit to collinear orders' energies, with a classical Monte Carlo", "program": "The DFT code and UppASD 6.0.2", "known_error": "On oxides and fluorides with a U it was mostly too low, and came within a quarter of the measured ordering temperature for 7 of 9 in our first test but only 1 of 11 in a second, where it gave 0.1 to 2 times the measured one, and it was far too high for a ferromagnetic iodide."}, "notes": ["The couplings are from the energies of collinear orders, with the relaxed crystal held. 14 runs were made, in cells of up to 32 atoms. The k-meshes have 24 to 48 points.", "The Curie–Weiss temperature is much rougher than an ordering temperature, and can have the wrong sign where couplings compete.", "A coupling's neighbours are the number of such pairs that an atom of its first site has, on average.", "With the same couplings, quantum spins S would have mean-field and Curie–Weiss temperatures (S + 1)/S times as large as these classical ones.", "With a U the couplings and magnons may still be too strong. Classical spins order too low, which can hide that in the temperature.", "The remaining notes are on the crystal's structure and ground state.", "In our tests on five chlorides and bromides, the gap in r²SCAN with a U was up to 1.5 eV too narrow.", "r²SCAN+U+rVV10 can choose the wrong magnetic order, or give one to a crystal that really has none."], "caution": "Some of these results are doubtful; see the notes after them.", "values": {"curie_temperature_K": 37, "mean_field_temperature_K": 49, "curie_weiss_temperature_K": 49, "model_keeps_the_order": true, "magnon_bandwidth_meV": 13, "spin_wave_stiffness_meV_Å2": 61, "exchange_stiffness_pJ_per_m": 0.32, "mean_spins_with_what_they_induce_μB": {"Mn": 3.0}, "chief_couplings": [{"pair": "Mn–Mn", "distance_Å": 6.38, "neighbours": 2, "J_meV": 0.46}, {"pair": "Mn–Mn", "distance_Å": 6.44, "neighbours": 6, "J_meV": 1.71}, {"pair": "Mn–Mn", "distance_Å": 9.07, "neighbours": 6, "J_meV": 0.26}]}, "structure": {"cell": {"a": 6.443, "c": 6.381}, "sites": [["Mg", "1a", 0, 0, 0], ["Mn", "1b", 0, 0, 0.5], ["Br", "6k", 0.3108, 0, 0.2697]], "relaxed_in": "r²SCAN+U+rVV10 (U = 1.7 eV on Mn)", "starting_structure": "a calculated one from the Alexandria database"}, "ground_state": {"method": "r²SCAN+U+rVV10", "program": "dft", "energy_above_hull_meV_per_atom": 131, "magnetic_order": "ferromagnetic"}, "notes_on_the_results": {"notes": ["They are fitted to E = −Σ J e·e over pairs of unit vectors, so a positive J favours parallel spins. There are 4 couplings, out to 9.1 Å, which take in those of longer bonds. Of the couplings, 1 is too small to tell from none, and taken as none. The fit misses the energies by 0.11 meV per spin, where those energies span 8.8 meV per spin. So large a misfit could hide weak couplings that matter, so the results are rough.", "All of one atom's couplings add up to: Mn +12.8 meV.", "In the model this order is stable against every small turn, so no spiral, canting or other order lies lower.", "The magnons are from linear spin-wave theory without anisotropy. Their stiffness is the geometric mean of three principal values that run from 34 to 82 meV Å².", "The remaining notes are on the crystal's structure and ground state.", "The crystal's relaxation began in space group C2/m with 8 atoms in the primitive cell, and ended within 0.03 Å of the higher symmetry of space group P-31m."]}, "run_times": {"this_property": ["r²SCAN+U+rVV10 single point, 14 runs (spin-polarised): from 7 s (16 atoms, 48 k-points) to 34 s (32 atoms, 24 k-points) on 16 vCPUs, summing to 4.4 min.", "UppASD, classical Heisenberg Monte Carlo temperature scan with the model's ground state and spin waves (1 spin and 7 couplings per cell, supercells of some thousands of spins): 13 s on 16 vCPUs (AMD EPYC).", "Together these used 74 vCPU-minutes."]}}